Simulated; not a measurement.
{"formula": "Rb2SbF5", "space_group": "Cmcm", "property": "Bader charges", "method": {"name": "r²SCAN, with Bader's analysis of the density", "program": "our DFT code", "known_error": "In our tests on over 100 crystals, our DFT code's and VASP's mean charges of an element differed by 0.01 e in the median, and by about 0.3 e at most, in perchlorates, where our DFT code's match a calculation with all the electrons."}, "notes": ["A Bader charge is not an oxidation state: in a salt it's usually smaller, and in an alloy it also counts how the atoms share the space.", "Our own script averages the atoms' charges, and gives any maximum of the density on a bond between two like atoms of a non-metal or metalloid to those atoms.", "The values leave out spin–orbit coupling.", "The remaining notes are on the crystal's structure and ground state.", "The gap of a halide in r²SCAN is typically 25 to 35% too narrow, by our tests."], "values": {"mean_charges_e": {"Rb": 0.91, "Sb": 2.18, "F": -0.8}, "mean_basin_volumes_Å3": {"Rb": 25.2, "Sb": 19.3, "F": 15.9}}, "structure": {"cell": {"a": 6.403, "b": 13.658, "c": 6.821}, "sites": [["Rb", "4c", 0, 0.0572, 0.25], ["Rb", "4c", 0, 0.7415, 0.25], ["Sb", "4c", 0, 0.411, 0.25], ["F", "4c", 0, 0.2673, 0.25], ["F", "16h", 0.2317, 0.3829, 0.0417]], "relaxed_in": "r²SCAN", "starting_structure": "a calculated one from the Materials Cloud three-dimensional crystals database, as copied in the data set Massive Atomic Diversity"}, "ground_state": {"method": "r²SCAN", "program": "our DFT code", "energy_above_hull_meV_per_atom": 0, "magnetic_order": "none"}, "run_times": {"this_property": ["Our DFT code, r²SCAN single point with Bader charges (16 atoms, 144 k-points): 32 s on 4 vCPUs (AMD EPYC)."]}}